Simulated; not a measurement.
{"formula": "SrLa2SnO6", "space_group": "R-3", "property": "lattice thermal conductivity", "of": {"temperature_K": 300}, "method": {"name": "the phonons' Boltzmann equation with three-phonon, four-phonon and isotope scattering, and wave-like tunnelling between branches, on forces from r²SCAN", "program": "The DFT code, phono3py 4.13 and FourPhonon 1.3, with our own scripts for the force constants", "known_error": "In our test of r²SCAN near 300 K on 7 crystals with such strongly damped phonons, it was typically a factor of 1.4 from the measured value, and mostly too low."}, "notes": ["The crystal is taken as perfectly ordered, and any mixing of its elements on one kind of site, as in a solid solution, would usually lower the conductivity, and greatly if their masses differ widely.", "The conductivity is a mean over directions, for the perfect lattice as it is at 0 K, whether or not that survives to this temperature.", "The force constants were fitted to the forces in 142 randomly displaced supercells, with Born charges found by perturbation theory with r²SCAN.", "The strongest bonds set the cubic forces' share, which says little of a loosely held atom.", "The carriers' medians are weighted by the heat that each mode carries, and that of the free path needn't be the product of the other two. These medians follow whichever modes still carry the heat, so more scattering can raise them.", "Branches are counted from the lowest at each wavevector.", "The phonons' mesh has 1,215 wavevectors, and a listed mode's share of the heat is that of all its equivalent wavevectors together. The modes nearest Γ also stand for the longer waves that the mesh misses, so their shares, and those of the lowest frequencies, depend on the mesh.", "Tunnelling between branches is in the conductivity, and is left out of the shares of the heat and of the medians.", "Wavevectors q are in the reciprocal axes of the conventional cell.", "The values leave out spin–orbit coupling.", "The remaining notes are on the crystal's structure and ground state.", "The gap in r²SCAN is typically 20 to 30% too narrow, by our tests."], "caution": "Some of these results are doubtful; see the notes after them.", "values": {"conductivity_W_per_m_K": 3.1, "conductivity_by_axis_W_per_m_K": {"a": 3.4, "b": 3.4, "c": 2.7}, "isotopically_pure_conductivity_W_per_m_K": 3.2, "conductivity_in_100_nm_grains_W_per_m_K": 2.2, "conductivity_by_axis_within_one_100_nm_grain_W_per_m_K": {"a": 2.5, "b": 2.5, "c": 1.8}, "frequency_below_which_heat_is_carried_in_100_nm_grains_cm-1": {"50%": 59, "90%": 281}, "percent_of_heat_by_the_lowest_three_branches_in_100_nm_grains": 67, "lattice_thermal_diffusivity_mm2_per_s": 1.4, "isochoric_heat_capacity_MJ_per_m3_K": 2.21, "heat_carriers": {"median_free_path_nm": 37, "median_speed_km_per_s": 2.9, "median_lifetime_ps": 10, "percent_of_heat_capacity_that_carries_half_the_heat": 0.45}, "frequency_below_which_heat_is_carried_cm-1": {"50%": 43, "90%": 192}, "percent_of_heat_by_frequency_cm-1": {"0 to 50": 59, "50 to 100": 20, "100 to 150": 7, "150 to 200": 4, "200 to 250": 2, "250 to 300": 2, "300 to 350": 1, "over 350": 5}, "percent_of_heat_by_branch": {"1": 19, "2": 39, "3": 19, "4": 1, "5": 1, "6": 1, "7 to 30": 19}, "modes_that_carry_the_most_heat": [{"branch": 2, "at": "q = (1/9, 0, 0)", "equivalent_wavevectors": 6, "frequency_cm-1": 23, "speed_km_per_s": 3.3, "lifetime_ps": 75, "percent_of_heat": 8.0}, {"branch": 3, "at": "q = (1/9, 0, 0)", "equivalent_wavevectors": 6, "frequency_cm-1": 39, "speed_km_per_s": 5.4, "lifetime_ps": 15, "percent_of_heat": 4.2}, {"branch": 2, "at": "q = (0, 1/9, 1/5)", "equivalent_wavevectors": 6, "frequency_cm-1": 25, "speed_km_per_s": 3.0, "lifetime_ps": 57, "percent_of_heat": 4.2}, {"branch": 3, "at": "q = (0, 0, 1/5)", "equivalent_wavevectors": 2, "frequency_cm-1": 22, "speed_km_per_s": 4.7, "lifetime_ps": 77, "percent_of_heat": 3.6}, {"branch": 2, "at": "q = (1/9, 0, 1/5)", "equivalent_wavevectors": 6, "frequency_cm-1": 27, "speed_km_per_s": 3.2, "lifetime_ps": 38, "percent_of_heat": 3.0}, {"branch": 3, "at": "q = (1/9, 0, 1/5)", "equivalent_wavevectors": 6, "frequency_cm-1": 41, "speed_km_per_s": 5.0, "lifetime_ps": 13, "percent_of_heat": 2.5}, {"branch": 2, "at": "q = (1/9, 0, 2/5)", "equivalent_wavevectors": 6, "frequency_cm-1": 38, "speed_km_per_s": 3.1, "lifetime_ps": 40, "percent_of_heat": 2.4}, {"branch": 2, "at": "q = (0, 1/9, 2/5)", "equivalent_wavevectors": 6, "frequency_cm-1": 38, "speed_km_per_s": 3.1, "lifetime_ps": 36, "percent_of_heat": 2.1}], "heat_capacity_weighted_anharmonic_linewidth_percent_of_frequency": 4.9, "cubic_forces_at_classical_thermal_displacements_percent_of_harmonic": 16, "four_phonon_percent_of_heat_carrying_phonons_scattering": 7, "tunnelling_percent_of_conductivity": 14}, "structure": {"cell": {"a": 6.122, "c": 14.45}, "sites": [["Sr", "3a", 0, 0, 0], ["La", "6c", 0, 0, 0.2721], ["Sn", "3b", 0, 0, 0.5], ["O", "18f", 0.022, 0.2819, 0.5863]], "relaxed_in": "r²SCAN", "starting_structure": "a calculated one from the Alexandria database"}, "ground_state": {"method": "r²SCAN", "program": "dft", "energy_above_hull_meV_per_atom": 71, "magnetic_order": "none"}, "notes_on_the_results": {"notes": ["The conductivity would be 7% higher without four-phonon scattering, and unchanged in the relaxation-time approximation.", "Our own correction for the longest sound waves, which phono3py's mesh samples poorly, gives 12% of the conductivity.", "The grains' walls are taken to scatter every phonon. The conductivity in grains includes 0.43 W/(m K) of tunnelling, which was calculated again with the walls' scattering added to the modes' widths. The values by axis within one grain include tunnelling.", "Tunnelling isn't calculated again for the mean values without four-phonon scattering and with one isotope of each element, but is held at 0.44 W/(m K).", "By the fitted force constants, the lowest optical mode at Γ is 109 cm⁻¹, moving the atoms mostly along c, with 99% of its kinetic energy on La; and the lowest mode of the waves that double the cell, at q = (0, 0, 3/2), is 47 cm⁻¹, moving the atoms mostly perpendicular to c, with 56% of its kinetic energy on La, 31% on O and 13% on Sr. A mode can be low because its atoms are heavy, so these shares needn't show which atom is held most loosely.", "At 300 K its phonons are strongly damped. Heat then also shifts their frequencies, which is left out, and can change the value by a third or more.", "A separate calculation of its harmonic spectrum, by frozen waves, found no imaginary mode at its own wavevectors."]}, "run_times": {"this_property": ["Drawing of randomly displaced supercells: 2 s on 4 vCPUs (Intel Xeon).", "r²SCAN single point, 124 runs: from 9 s (40 atoms, 4 k-points) to 37 s (40 atoms, 2×2×2 k-mesh) on 4 vCPUs (Intel Xeon), summing to 44 min.", "r²SCAN single point, 22 runs (50 atoms): from 9 s to 18 s (both of those: 2×2×2 k-mesh) on 16 vCPUs (Intel Xeon), summing to 4.7 min.", "r²SCAN DFPT permittivity and Born charges with their ground state (10 atoms, 4×4×4 k-mesh, further k-points of its own for the field's response): 10 s on 16 vCPUs (Intel Xeon).", "phono3py and FourPhonon, phonon Boltzmann transport with three-phonon scattering and randomly sampled four-phonon processes, after a fit of force constants to given forces (10 atoms, 1,215 three-phonon q-points): 4.5 min on 16 vCPUs (AMD EPYC).", "Together these used 5.4 vCPU-hours."]}}